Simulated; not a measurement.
{"formula": "TiVAl2", "space_group": "I4/mmm", "property": "orbital make-up of the electronic states", "method": {"name": "r²SCAN, with Löwdin's projections of the states", "program": "our DFT code", "known_error": "In our tests on 61 crystals, our DFT code and VASP agreed within 0.05 eV on a centre and 1 point on a share nine times in ten, but another choice of orbitals often changes a share by 10 to 60% of itself, and typically moves a centre by 0.1 eV, or by 0.3 for an early metal's d and 0.7 for a metal's p."}, "notes": ["Our DFT code projects the states on free atoms' orbitals, made orthogonal by Löwdin's method, and our own script averages over energy, so counts and shares are approximate.", "A shell's centre is the mean energy of the middle 80% of its filled states, over all its element's atoms, and its marks are the means around their 10% and 90% points. Its count includes its share of the bonds, so a formally empty shell has one too.", "Energies are from the Fermi level, and states are counted down to −17 eV. A shell may have gaps between its marks, so its centre is a mean and needn't be a level. Weight in a distant band can pull a mark far out, and the centre too.", "Densities of states are of both spins, and are converged to about 5%, except beside narrow peaks and in dips. Those at the Fermi level are averaged over about 0.1 eV, so beside a steep edge they take in its tail.", "The rest of the states lies in shells that aren't named, such as most elements' outer s, or in no orbital, as between the atoms. Most metals' empty p shells aren't projected on, so their neighbours' counts and shares take in part of that weight.", "The remaining notes are on the crystal's structure and ground state.", "r²SCAN can give a metal moments that are too large, or that the real one lacks, and can choose the wrong order."], "structure": {"cell": {"a": 3.912, "c": 7.998}, "sites": [["Ti", "2a", 0, 0, 0], ["V", "2b", 0, 0, 0.5], ["Al", "4d", 0, 0.5, 0.25]], "relaxed_in": "r²SCAN", "starting_structure": "a calculated one from the Alexandria database"}, "values": {"filled_shells": {"Ti 3d": {"electrons_per_atom": 3.0, "centre_eV": -1.63, "lower_mark_eV": -4.2, "upper_mark_eV": -0.4}, "V 3d": {"electrons_per_atom": 4.0, "centre_eV": -1.6, "lower_mark_eV": -3.6, "upper_mark_eV": -0.5}, "Al 3p": {"electrons_per_atom": 2.4, "centre_eV": -3.32, "lower_mark_eV": -7.0, "upper_mark_eV": -1.1}}, "states_at_the_fermi_level_per_eV_per_atom": 0.45, "mean_states_per_eV_per_atom_in_ranges_from_the_fermi_level": {"−1.5 to 0 eV": 0.74, "−0.3 to 0 eV": 0.5, "0 to 0.3 eV": 0.48, "0 to 1.5 eV": 0.81}, "shares_at_the_fermi_level_percent": {"V 3d": 44, "Ti 3d": 33, "Al 3p": 16, "the rest": 8}, "states_at_the_fermi_level_per_eV_per_atom_of_its_element": {"Ti 3d": 0.59, "V 3d": 0.8, "Al 3p": 0.14}}, "ground_state": {"method": "r²SCAN", "program": "our DFT code", "energy_above_hull_meV_per_atom": 23, "magnetic_order": "ferrimagnetic"}, "notes_on_the_results": {"notes": ["Within 1.5 eV of the Fermi level the density of states, per eV and atom and averaged over about 0.1 eV, is highest (1.13) at +1.45 eV. Within 1.5 eV of the Fermi level it is lowest (0.45) at −0.05 eV."]}, "run_times": {"this_property": ["Our DFT code, r²SCAN single point with density of states (4 atoms, 10×10×10 k-mesh, 19×19×19 k-mesh for the density of states, spin-polarised): 18 s on 16 vCPUs (AMD EPYC)."]}}